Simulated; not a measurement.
{"formula": "TlHoSiS4", "space_group": "P2_1/m", "property": "relaxed structure and formation energy", "method": {"name": "r²SCAN+rVV10", "program": "our DFT code"}, "notes": ["A learned potential took the relaxation's first steps, and DFT finished it. No distortion of lower symmetry was looked for, except any that an order of spins or orbitals brings, so the crystal may be unstable against one.", "The values with spin–orbit coupling rest on a further run, with no atom moved. All the others leave it out. In our tests on six compounds, our DFT code and VASP differed by 0.01 eV per atom on average in the coupling's effect on the formation energy.", "The hull is built from a list of measured and predicted phases of these elements, in the same method. Most of those were relaxed by a learned potential and then loosely by DFT, which in a few left the potential's cell as it was.", "A label such as S1 counts that element's sites, in the structure's order.", "Our list of phases has no other structure of this formula, so none was compared.", "Ho is calculated as trivalent, with its 4f electrons held in the core, so their moment and levels are left out. Its PAW file is pslibrary's, regenerated with an added f projector that was set by agreement with VASP.", "Holding 4f in the core leaves false steps in formation energy from one lanthanide to the next. The energy above the hull mostly cancels these steps. A frozen 4f shell overstates the lanthanides' contraction. In our r²SCAN tests against measured cells, insulators' volumes were typically 2% too large with Pr or Nd and 1 to 2% too small with Dy to Tm, against 0.5% too large with Y, La or Lu.", "The gap in r²SCAN+rVV10 is usually too narrow, but the 4f levels that are left out, above all Pr's and Tb's, can really lie inside a wide gap, and make the real one narrower still.", "With spin–orbit coupling a gap in r²SCAN+rVV10 is usually too narrow, so it needn't be nearer the real one than the gap without.", "Its values with spin–orbit coupling are our DFT code's without it, plus the changes that VASP finds in r²SCAN, since our DFT code can't add it with our PAW files that hold 4f electrons in the core."], "values": {"formation_energy_eV_per_atom": -1.359, "energy_above_hull_meV_per_atom": 0, "band_gap_eV": 2.8, "gap_is_direct": true, "least_direct_gap_eV": 2.8, "density_g_per_cm3": 5.24, "volume_Å3_per_atom": 23.8, "magnetic_order_without_4f_moments": "none", "formation_energy_with_spin_orbit_eV_per_atom": -1.336, "band_gap_with_spin_orbit_eV": 2.66, "least_direct_gap_with_spin_orbit_eV": 2.66, "dimensions_of_bonding": 3, "is_polar": false, "nearest_neighbours_Å": {"Si–S": 2.1, "Ho–S": 2.73, "Tl–S": 3.13}, "neighbours": {"Tl": "8 S at 3.13 to 3.42 Å [1 more S at 4.06 Å]", "Ho": "8 S (6 at 2.73 to 2.80 and 2 at 3.45 Å) and 2 Si at 3.30 and 3.32 Å [1 more S at 3.91 Å]", "Si": "4 S (1 at 2.10, 1 at 2.12 and 2 at 2.13 Å) [SiS₄ tetrahedron, angles 101 to 114°]", "S1": "1 Si at 2.10 Å, 1 Ho at 2.74 Å and 3 Tl (1 at 3.29 and 2 at 3.42 Å)", "S2": "1 Si at 2.12 Å, 3 Ho (1 at 2.73 and 2 at 3.45 Å) and 1 Tl at 3.13 Å", "S3": "1 Si at 2.13 Å, 2 Ho at 2.80 Å and 2 Tl at 3.31 and 3.37 Å"}, "shortest_distances_of_other_pairs_Å": {"Tl–Si": 3.72}, "lowest_mixture_of_other_formulas": [{"formula": "Tl2Si2S5", "space_group": "C2/c", "share_of_atoms": 0.643, "formation_energy_eV_per_atom": -0.734, "structure_is_from": "OQMD"}, {"formula": "Ho2S3", "space_group": "Pnma", "share_of_atoms": 0.357, "formation_energy_eV_per_atom": -2.435, "structure_is_from": "the Materials Project"}], "energy_above_that_mixture_meV_per_atom": -17}, "structure": {"cell": {"a": 6.304, "b": 6.49, "c": 8.577, "beta": 108.29}, "sites": [["Tl", "2e", 0.2427, 0.25, 0.4352], ["Ho", "2e", 0.2696, 0.25, 0.9475], ["Si", "2e", 0.7184, 0.25, 0.8239], ["S", "2e", 0.912, 0.25, 0.6649], ["S", "2e", 0.922, 0.25, 0.0727], ["S", "4f", 0.5056, 0.0033, 0.2124]], "relaxed_in": "r²SCAN+rVV10", "before_relaxation": {"source": "a calculated one from the Alexandria database", "space_group": "P2_1/m", "cell": {"a": 6.395, "b": 6.576, "c": 8.764, "beta": 107.24}, "sites": [["Tl", "2e", 0.2402, 0.25, 0.4312], ["Ho", "2e", 0.2716, 0.25, 0.9487], ["Si", "2e", 0.7255, 0.25, 0.83], ["S", "2e", 0.9221, 0.25, 0.6745], ["S", "2e", 0.9239, 0.25, 0.0722], ["S", "4f", 0.4969, 0.0012, 0.2064]]}}, "notes_on_the_results": {"notes": ["Through its 8 S, Tl shares faces with 2 Ho, edges with 4 Tl, 2 Ho and 3 Si, and corners with 2 Tl, 4 Ho and 2 Si. Through its 8 S, Ho shares faces with 2 Tl, edges with 2 Tl, 4 Ho and 4 Si, and corners with 4 Tl and 2 Ho. Through its 4 S, Si shares edges with 3 Tl and 4 Ho, and corners with 2 Tl.", "The formation energy is relative to hcp Tl, hcp Ho (taken without spin, though weak 5d moments would lower that metal by about 20 meV per atom in r²SCAN with 4f frozen), diamond Si and orthorhombic S₈.", "No moments survive from a start with parallel spins.", "The band gap is direct, at a point near k = (0.08, 0, −0.07). Here k is in the reciprocal axes of the conventional cell.", "In VASP's r²SCAN, the gap with spin–orbit coupling is 2.71 eV, against 2.85 eV without it. Its band edges weren't searched for again with spin–orbit coupling, so its gap with that may be too wide."], "on_the_method": {"known_error": "On compounds with a large volume per atom in our tests, it missed measured formation enthalpies by 0.06 eV per atom and volumes by 1.7% on average. Its competing phases and elements may have used any of our builds. Put on one zero, their energies agreed within 0.13 meV per atom in nine of ten, but about one magnetic run in fifty ended in another state."}}, "run_times": {"relaxation_and_ground_state": ["The learned potential PET-OMat, first guess at the structure, which DFT may not use (14 atoms): 18 s on 4 vCPUs (AMD EPYC).", "Our DFT code, r²SCAN+rVV10 single point (14 atoms, 30 k-points, spin-polarised): 33 s on 4 vCPUs (Intel Xeon).", "Our DFT code, r²SCAN+rVV10 relaxation, 2 runs (14 atoms): 6 s (120 k-points, 2 steps) and 33 s (30 k-points, 8 steps) on 16 vCPUs.", "Our DFT code, r²SCAN+rVV10 single point with band energies, 3 runs (14 atoms, 30 k-points): from 4 s (bands at 30 k-points) to 16 s (bands at 75 k-points) on 16 vCPUs, summing to 27 s."]}}